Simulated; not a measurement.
{"formula": "AmCu2", "space_group": "P6/mmm", "property": "magnetic ground state among collinear orders", "method": {"name": "r²SCAN", "program": "dft", "known_error": "On compounds of Ce, Yb and the actinides in our tests, it told rightly whether a magnet has a net moment or is an antiferromagnet in 29 of 41, and gave moments to 30 of 43 that have no magnetic order."}, "notes": ["The moments are spins alone, and a site's is that within a sphere whose radius is about 0.4 of its atom's shortest bond.", "The values with spin–orbit coupling rest on a further run, with no atom moved and the spins started along c. All the others leave it out.", "Nearly all the compounds of Am from which the hull is built are copies of like elements' compounds, so a missing competing phase is likelier than usual.", "A partly filled 5f shell has several states in r²SCAN, and a calculation can end in one that is up to 0.1 eV per atom above the lowest, with another gap and another ranking of the magnetic orders. In our tests, r²SCAN's volumes for metals with moments on americium ran from 4 to 15% too large. In our tests against measurement, r²SCAN bound trivalent americium too weakly, by about 0.8 eV for each Am atom, and tetravalent by 0.4. So it can make americium divalent where it really isn't.", "The moments on americium are the spins alone, without the orbital moment. In trivalent americium, the usual kind, the orbital moment cancels the spin, so americium may really have no moment.", "DFT can miss strong correlation in the 5f bands of americium, so the real states at the Fermi level may be quite different.", "r²SCAN can give a metal moments that are too large, or that the real one lacks, and can choose the wrong order."], "caution": "Some of these results are doubtful; see the notes after them.", "structure": {"cell": {"a": 4.209, "c": 3.771}, "sites": [["Am", "1a", 0, 0, 0], ["Cu", "2d", "1/3", "2/3", 0.5]], "relaxed_in": "r²SCAN", "starting_structure": "a guess, made by putting other elements into another crystal's structure, with its cell estimated from like compounds, by learned potentials and a fit to DFT's volumes"}, "values": {"magnetic_order": "antiferromagnetic", "kind_of_order_is_decided_in_this_method": true, "net_moment_μB_per_formula_unit": 0.0, "site_moments_μB": {"Am": [6.4, -6.4]}, "with_spin_orbit": {"sizes_of_spin_moments_μB": {"Am": 6.15}}, "without_it_on_the_same_k_points": {"sizes_of_spin_moments_μB": {"Am": 6.4}}, "list_of_orders": [{"order": "the ground state's order (spins opposed in all of the Am–Am pairs at 3.81 Å, 2/3 at 4.20 Å and 1/3 at 7.28 Å)", "energy_meV_per_magnetic_atom": -18.9}, {"order": "spins opposed in all of the Am–Am pairs at 3.81 Å, 2/3 at 4.20 Å and 2/3 at 7.28 Å", "energy_meV_per_magnetic_atom": -13.8}, {"order": "parallel spins", "energy_meV_per_magnetic_atom": 0}, {"order": "spins opposed in none of the Am–Am pairs at 3.81 Å, 1/3 at 4.20 Å and 2/3 at 7.28 Å", "energy_meV_per_magnetic_atom": 10.6}]}, "ground_state": {"method": "r²SCAN", "program": "dft", "energy_above_hull_meV_per_atom": 27}, "notes_on_the_results": {"notes": ["By their coarse meshes of k-points, the list's energies can be several meV off.", "The crystal lies 27 meV per atom above another structure of this formula, one built by analogy with a form of YbCu₂, in space group P6_3/mmc.", "Spins are opposed in all of the Am–Am pairs at 3.77 Å and in 2/3 at 4.21 Å.", "This is the lowest state found from eight collinear starts. The list's distances and energies, per Am, are from rougher runs with fewer k-points, on the structure relaxed from parallel spins. With the two compared states relaxed and with the full k-points, this state lies 17.3 meV per Am below parallel spins. The list leaves out further states, from +12.7 up.", "Spin–orbit coupling takes the ground state's density of states at the Fermi level from 0.60 to 0.93 per eV per atom. So large a change may come from a sharp peak, and is then unreliable."]}}